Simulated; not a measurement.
{"material": "amorphous SiO₂/largely crystalline HfO₂ with an oxide layer of 75% Rb and 25% Nb", "family": "dipole layers between amorphous silica and largely crystalline hafnia", "design": {"dopant": "Nb", "codopant": "Rb", "share": 75}, "added_cations_1e14_per_cm2": {"Nb": 1.81, "Rb": 5.44}, "method": "Learned potentials made this structure. NEP89 quenched the two films, and PET-MAD relaxed them, and then, with every mass set to 25 u, melted the middle of the stack at 5000 K, held it at 3200 K for 4.5 ps, cooled it to 1400 K in 9 ps and then to 100 K, and relaxed it. r²SCAN at 500 eV (PAW, Γ point, dipole correction) then relaxed it for up to 12 steps, towards 0.12 eV/Å. Atoms tagged 0 stayed where the potentials put them, and those tagged 2 moved as one body. The undoped stacks' and crystalline oxides' values were calculated beforehand in the DFT code, with the same PAW files. A threshold shift is the vacuum step of a blank, which is the same stack with a layer of HfO₂, less this stack's.", "check_against_measurements": "This method missed its check: for six elements, differences between mean shifts were 0.32 V off, where 0.25 was allowed and predicting no change gives 0.44. That supports a large change's direction, and not its size. The other quantities are unchecked. No measured shift was compared for Nb. No measured shift was compared for Rb.", "limits": "There is no silicon channel, gate metal or fixed charge, and the layer was put at the interface by hand. The potentials have no explicit long-range electrostatics. PET-MAD's energies favour large dipoles more than r²SCAN's do, so it probably exaggerates differences between layers. The slab's free faces can set its gap. The melt's height is fixed by an assumed volume for each oxide, which the added thickness mostly repeats.", "note": "This is one small glass. Its step scatters from glass to glass by 0.6 to 1.2 V, depending on the layer, so only the mean of many is a prediction. A state's shares are as the DFT code divides it among the atoms, and another division would give other shares.", "zero_of_the_shifts": "The blank only adds HfO₂ to HfO₂, which should shift nothing, yet its vacuum step lies 0.26 ± 0.05 V from that of the stack with no layer, for an unknown cause. So the zero of these shifts is unsure by about that much, and those from the blank were mostly more negative than the measured ones.", "threshold_shift_of_all_cells_V": {"mean": -1.664, "standard_error": 0.115, "cells": 126, "mean_from_the_stack_with_no_layer": -1.396}, "r2SCAN": {"vacuum_step_hafnia_less_silica_eV": 0.355, "slab_gap_eV": 3.783, "highest_filled_state_shares": {"O": 0.95, "Si": 0.0, "Hf": 0.04, "Nb": 0.01, "Rb": 0.01}, "lowest_empty_state_shares": {"O": 0.69, "Si": 0.24, "Hf": 0.0, "Nb": 0.01, "Rb": 0.06}, "threshold_shift_V": -1.977, "largest_force_left_eV_per_angstrom": 0.078, "dopants": {"Nb": {"effective_coordination_number": 4.54, "oxygen_bond_angstrom": 1.929, "share_of_its_oxygens_on_Si": 0.0, "share_of_its_oxygens_on_Hf": 0.82}, "Rb": {"effective_coordination_number": 5.05, "oxygen_bond_angstrom": 2.897, "share_of_its_oxygens_on_Si": 0.33, "share_of_its_oxygens_on_Hf": 0.58}}, "Si_O_Si_bridges": 47, "oxygens_on_one_Si": 2, "O_O_bonds": 0}, "structure_from_the_learned_potentials": {"cell_angstrom": [10.5, 10.5, 29.0], "elements": "O Si O Si O O O Si Si Si Si O O O O O O O Si O O O O O O O O Si Si O O O Si Si Si Si O O O O O Si O Si Si O O Si O O O Si Si Si O O Si O O O O O O O O O O Si Si O O Si O O O O Hf O Hf O Hf O O O O O O O Hf O O O O Hf O Hf Hf Hf Hf Hf O O O O O O O O Hf Hf O O O O O O O O Hf Hf O O Hf O Hf O O Hf O Hf O Hf O O Hf O Hf O Hf Hf O Hf O O O Nb Rb Rb Rb O O O Rb O Nb O O Rb Rb O", "tags": "1110001101110111100011001101110100101100111100011110000000010000010000011221121111111212211212212211222212111121112221121222222221121121221211221111111111111111", "positions_angstrom": [[8.092, 5.807, 12.137], [3.78, 1.28, 11.93], [6.656, 2.492, 9.702], [8.991, 2.382, 6.148], [5.299, 9.043, 7.048], [9.316, 6.219, 5.062], [3.648, 10.11, 11.946], [9.349, 1.572, 10.932], [4.609, 7.704, 7.631], [0.293, 4.448, 10.2], [6.578, 2.478, 11.322], [2.02, 9.944, 9.891], [9.418, 9.768, 7.41], [10.299, 2.904, 10.713], [7.141, 5.468, 9.669], [3.164, 7.593, 11.035], [4.018, 5.366, 9.53], [3.86, 3.095, 7.936], [1.38, 1.75, 6.508], [6.755, 5.609, 5.055], [3.19, 2.003, 13.19], [4.853, 7.79, 9.209], [10.026, 8.776, 5.062], [5.055, 3.831, 5.796], [6.278, 3.998, 11.794], [8.813, 1.005, 9.532], [8.08, 2.36, 7.502], [4.362, 6.752, 10.334], [9.637, 6.358, 12.423], [9.395, 7.968, 11.968], [10.437, 7.407, 7.26], [8.071, 2.023, 11.857], [5.292, 5.45, 5.729], [2.692, 6.386, 6.08], [2.63, 0.809, 9.215], [8.342, 5.941, 8.688], [5.501, 6.422, 11.454], [9.707, 5.251, 9.29], [0.071, 2.704, 6.421], [8.96, 0.892, 5.444], [1.738, 4.253, 9.446], [2.612, 9.129, 11.193], [0.226, 5.402, 11.552], [10.303, 9.12, 11.271], [9.948, 10.167, 5.912], [8.339, 5.241, 7.248], [8.464, 3.611, 5.23], [7.522, 1.532, 8.726], [9.996, 0.219, 11.6], [1.235, 8.884, 12.019], [5.423, 1.499, 11.834], [4.161, 2.634, 6.414], [5.199, 0.071, 7.563], [8.218, 5.172, 5.628], [0.951, 0.298, 5.909], [2.693, 2.35, 5.742], [10.4, 7.28, 5.629], [2.547, 5.174, 7.173], [3.906, 0.121, 8.541], [10.238, 8.759, 9.689], [8.208, 7.57, 8.529], [5.4, 6.366, 7.096], [3.919, 6.022, 5.045], [6.625, 0.3, 8.27], [1.715, 1.569, 8.071], [3.08, 1.738, 10.477], [4.995, 1.237, 6.436], [9.597, 8.398, 8.26], [3.162, 4.442, 8.5], [3.12, 7.67, 6.974], [1.366, 6.71, 5.228], [6.804, 5.441, 11.249], [8.111, 6.242, 20.091], [1.832, 9.695, 23.95], [1.834, 6.197, 23.955], [7.844, 4.554, 18.299], [4.01, 4.397, 19.782], [1.831, 2.695, 23.951], [6.54, 9.6, 18.476], [0.143, 6.215, 20.259], [4.004, 1.054, 19.806], [5.356, 4.31, 18.275], [8.134, 2.604, 19.857], [5.404, 6.018, 20.306], [5.666, 9.342, 16.66], [4.238, 4.447, 21.941], [2.75, 9.817, 20.246], [9.487, 4.453, 21.94], [2.983, 7.946, 23.526], [8.068, 9.6, 20.087], [0.37, 7.988, 18.28], [9.491, 7.945, 21.942], [2.893, 6.333, 19.779], [2.98, 0.946, 23.523], [6.758, 0.948, 22.138], [1.512, 6.131, 18.335], [0.397, 9.695, 22.421], [5.648, 6.197, 22.425], [3.894, 8.118, 19.918], [9.273, 7.898, 19.75], [9.484, 0.952, 21.938], [1.512, 4.447, 22.136], [9.524, 9.699, 23.889], [9.522, 2.7, 23.891], [5.332, 7.839, 18.616], [9.525, 6.197, 23.897], [0.216, 2.551, 16.567], [3.053, 8.74, 17.994], [1.443, 9.785, 18.712], [9.261, 4.529, 19.799], [6.762, 4.448, 22.135], [2.576, 4.292, 18.221], [0.141, 2.716, 20.18], [5.332, 9.77, 20.225], [4.234, 0.947, 21.941], [7.085, 6.197, 23.954], [4.275, 9.698, 23.899], [2.837, 2.697, 20.079], [6.688, 2.736, 18.442], [8.229, 0.948, 23.523], [2.488, 1.03, 18.21], [4.275, 6.194, 23.894], [8.234, 7.946, 23.525], [1.517, 7.946, 22.135], [2.98, 4.445, 23.525], [7.081, 2.699, 23.952], [6.765, 7.946, 22.137], [5.644, 2.698, 22.425], [7.083, 9.696, 23.952], [9.137, 0.788, 19.886], [9.313, 0.28, 15.297], [5.645, 9.696, 22.426], [5.392, 1.083, 18.302], [0.112, 9.691, 20.303], [0.395, 2.697, 22.422], [0.081, 4.635, 18.244], [8.232, 4.448, 23.524], [1.509, 0.946, 22.134], [1.315, 2.757, 18.511], [0.397, 6.198, 22.425], [5.386, 2.708, 20.288], [6.586, 6.156, 18.611], [4.24, 7.952, 21.944], [4.271, 2.696, 23.893], [7.68, 2.547, 16.525], [9.198, 1.407, 16.669], [7.318, 8.751, 14.528], [1.125, 8.281, 14.92], [0.66, 2.731, 13.704], [7.946, 0.637, 18.107], [2.662, 6.577, 16.744], [10.036, 6.296, 13.93], [4.119, 0.899, 15.747], [4.019, 8.11, 14.863], [4.37, 7.758, 16.581], [10.422, 0.721, 18.266], [7.849, 7.895, 18.179], [8.85, 5.0, 15.891], [4.269, 5.107, 14.41], [5.73, 6.434, 16.546]]}, "structure_after_r2SCAN": {"cell_angstrom": [10.5, 10.5, 29.0], "elements": "O Si O Si O O O Si Si Si Si O O O O O O O Si O O O O O O O O Si Si O O O Si Si Si Si O O O O O Si O Si Si O O Si O O O Si Si Si O O Si O O O O O O O O O O Si Si O O Si O O O O Hf O Hf O Hf O O O O O O O Hf O O O O Hf O Hf Hf Hf Hf Hf O O O O O O O O Hf Hf O O O O O O O O Hf Hf O O Hf O Hf O O Hf O Hf O Hf O O Hf O Hf O Hf Hf O Hf O O O Nb Rb Rb Rb O O O Rb O Nb O O Rb Rb O", "tags": "1110001101110111100011001101110100101100111100011110000000010000010000011221121111111212211212212211222212111121112221121222222221121121221211221111111111111111", "positions_angstrom": [[8.091, 5.77, 12.051], [3.774, 1.277, 11.908], [6.644, 2.481, 9.685], [8.991, 2.382, 6.148], [5.299, 9.043, 7.048], [9.316, 6.219, 5.062], [3.643, 10.11, 11.919], [9.353, 1.566, 10.947], [4.609, 7.704, 7.631], [0.293, 4.432, 10.18], [6.566, 2.466, 11.308], [2.009, 9.943, 9.881], [9.418, 9.768, 7.41], [10.303, 2.901, 10.711], [7.123, 5.439, 9.621], [3.14, 7.597, 10.997], [4.008, 5.378, 9.519], [3.86, 3.095, 7.936], [1.38, 1.75, 6.508], [6.755, 5.609, 5.055], [3.175, 1.97, 13.175], [4.851, 7.796, 9.201], [10.026, 8.776, 5.062], [5.055, 3.831, 5.796], [6.255, 3.989, 11.746], [8.819, 1.018, 9.533], [8.08, 2.36, 7.502], [4.351, 6.764, 10.333], [9.625, 6.295, 12.387], [9.424, 7.908, 11.977], [10.437, 7.407, 7.26], [8.06, 2.03, 11.842], [5.292, 5.45, 5.729], [2.692, 6.386, 6.08], [2.626, 0.803, 9.217], [8.342, 5.941, 8.688], [5.523, 6.446, 11.404], [9.71, 5.252, 9.276], [0.071, 2.704, 6.421], [8.96, 0.892, 5.444], [1.733, 4.242, 9.42], [2.596, 9.126, 11.189], [0.252, 5.401, 11.515], [10.289, 9.1, 11.289], [9.948, 10.167, 5.912], [8.339, 5.241, 7.248], [8.464, 3.611, 5.23], [7.528, 1.528, 8.73], [9.97, 0.194, 11.586], [1.228, 8.884, 12.016], [5.414, 1.485, 11.81], [4.161, 2.634, 6.414], [5.199, 0.071, 7.563], [8.218, 5.172, 5.628], [0.951, 0.298, 5.909], [2.693, 2.35, 5.742], [10.4, 7.28, 5.629], [2.547, 5.174, 7.173], [3.906, 0.121, 8.541], [10.228, 8.738, 9.696], [8.208, 7.57, 8.529], [5.4, 6.366, 7.096], [3.919, 6.022, 5.045], [6.625, 0.3, 8.27], [1.715, 1.569, 8.071], [3.08, 1.746, 10.459], [4.995, 1.237, 6.436], [9.597, 8.398, 8.26], [3.162, 4.442, 8.5], [3.12, 7.67, 6.974], [1.366, 6.71, 5.228], [6.777, 5.423, 11.204], [7.992, 5.681, 19.697], [1.708, 9.126, 23.559], [1.709, 5.628, 23.563], [7.719, 3.977, 17.911], [3.89, 3.832, 19.396], [1.706, 2.126, 23.56], [6.418, 9.049, 18.115], [0.026, 5.643, 19.849], [3.875, 0.488, 19.419], [5.228, 3.734, 17.868], [8.011, 2.047, 19.498], [5.283, 5.437, 19.909], [5.584, 8.77, 16.308], [4.113, 3.879, 21.55], [2.62, 9.243, 19.871], [9.363, 3.884, 21.549], [2.859, 7.377, 23.135], [7.945, 9.028, 19.698], [0.272, 7.423, 17.889], [9.366, 7.376, 21.55], [2.772, 5.755, 19.38], [2.855, 0.377, 23.132], [6.634, 0.379, 21.746], [1.375, 5.555, 17.962], [0.273, 9.126, 22.03], [5.524, 5.628, 22.034], [3.768, 7.55, 19.539], [9.158, 7.336, 19.358], [9.36, 0.383, 21.547], [1.388, 3.879, 21.745], [9.399, 9.13, 23.498], [9.397, 2.131, 23.5], [5.21, 7.266, 18.235], [9.401, 5.628, 23.505], [0.101, 1.981, 16.156], [2.947, 8.197, 17.607], [1.327, 9.228, 18.341], [9.142, 3.96, 19.411], [6.638, 3.88, 21.744], [2.467, 3.709, 17.784], [0.012, 2.145, 19.782], [5.198, 9.203, 19.836], [4.109, 0.378, 21.55], [6.96, 5.628, 23.563], [4.15, 9.129, 23.507], [2.704, 2.139, 19.675], [6.587, 2.144, 18.083], [8.105, 0.379, 23.131], [2.363, 0.458, 17.815], [4.15, 5.626, 23.503], [8.109, 7.377, 23.134], [1.393, 7.378, 21.744], [2.856, 3.876, 23.134], [6.957, 2.13, 23.561], [6.64, 7.377, 21.746], [5.52, 2.129, 22.033], [6.959, 9.127, 23.56], [9.016, 0.224, 19.509], [9.183, -0.372, 15.005], [5.521, 9.127, 22.034], [5.255, 0.514, 17.914], [-0.017, 9.127, 19.906], [0.27, 2.129, 22.03], [-0.038, 4.054, 17.847], [8.107, 3.879, 23.133], [1.384, 0.378, 21.743], [1.187, 2.182, 18.128], [0.272, 5.629, 22.034], [5.261, 2.146, 19.886], [6.478, 5.604, 18.242], [4.115, 7.384, 21.552], [4.147, 2.128, 23.502], [7.533, 1.961, 16.109], [9.079, 0.848, 16.283], [7.395, 8.01, 14.481], [0.993, 8.052, 14.87], [0.924, 3.381, 13.769], [7.805, 0.122, 17.756], [2.585, 5.995, 16.386], [9.938, 6.098, 13.904], [3.992, 0.151, 15.317], [3.8, 7.789, 14.586], [4.239, 7.216, 16.21], [10.295, 0.168, 17.878], [7.741, 7.33, 17.782], [8.362, 4.463, 15.386], [4.103, 3.786, 15.344], [5.642, 5.9, 16.139]]}, "run_times": ["melt and quench of 2 cells with the learned potential PET-MAD, 64 runs (160 atoms): 2,134 to 6,205 s each on 4 vCPUs (AMD EPYC, Intel Xeon).", "r²SCAN relaxation, 126 runs (160 atoms): 122 to 906 s each on 16 vCPUs (AMD EPYC, Intel Xeon).", "HSE06 single point, 4 runs (160 atoms): 405 to 897 s each on 16 vCPUs (AMD EPYC, Intel Xeon)."]}